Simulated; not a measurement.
{"series": "Cd on Al in GaAlAs₂", "what_changes": "the dopant's concentration, and with it the shape of its ordered array", "about": "These values are gathered from the members' own records, and the series may have further members that aren't given here. A pair of members is compared in the methods that have both. The methods disagree on it if two put it in opposite orders, each by more than any stated margin, and it's otherwise too close to tell if one is within that margin. Signs are counted likewise. A percentage is null where the mean size is within the margin. Agreement between methods doesn't show that they're right.", "quantities": [{"quantity": "free electrons for each dopant, with holes negative", "methods_and_checks": ["Plane-wave PAW calculations in VASP 6.6.1 (our patched build) of ordered supercells with the undoped lattice, on r²SCAN's structures (with rVV10 in a layered host), with no spin–orbit coupling. Our own script unfolds their bands onto the host's."], "members": [{"member": "3.12% of the Al sites (3.4×10²⁰ cm⁻³)", "r²SCAN": -1.0, "TASK": -1.0, "LAK": -1.0}, {"member": "6.25% of the Al sites (6.8×10²⁰ cm⁻³)", "HSE06": -1.0, "r²SCAN": -1.0, "TASK": -1.0, "LAK": -1.0}, {"member": "12.5% of the Al sites (1.4×10²¹ cm⁻³)", "note": "In HSE06, r²SCAN, TASK and LAK it mixes so much with the band that its mass is rough.", "HSE06": -1.0, "r²SCAN": -1.0, "TASK": -1.0, "LAK": -1.0}], "agreement": {"margin": 0.15, "all methods": {"on_each_member's_sign": {"agree": 3, "disagree": 0}, "on_each_pair's_order": {"agree": 0, "disagree": 0, "too_close_to_tell": 3}}, "TASK against r²SCAN": {"on_each_member's_sign": {"agree": 3, "disagree": 0}, "on_each_pair's_order": {"agree": 0, "disagree": 0, "too_close_to_tell": 3}, "mean_difference": 0.0, "mean_absolute_difference_as_percent_of_the_mean_size": 0.0, "mean_absolute_difference_in_changes_between_members_as_percent_of_their_mean_size": null}, "LAK against r²SCAN": {"on_each_member's_sign": {"agree": 3, "disagree": 0}, "on_each_pair's_order": {"agree": 0, "disagree": 0, "too_close_to_tell": 3}, "mean_difference": 0.0, "mean_absolute_difference_as_percent_of_the_mean_size": 0.0, "mean_absolute_difference_in_changes_between_members_as_percent_of_their_mean_size": null}, "HSE06 against r²SCAN": {"on_each_member's_sign": {"agree": 2, "disagree": 0}, "on_each_pair's_order": {"agree": 0, "disagree": 0, "too_close_to_tell": 1}, "mean_difference": 0.0, "mean_absolute_difference_as_percent_of_the_mean_size": 0.0, "mean_absolute_difference_in_changes_between_members_as_percent_of_their_mean_size": null}}}, {"quantity": "the change in the gap between the host's band edges, at the undoped lattice, in eV", "methods_and_checks": ["Plane-wave PAW calculations in VASP 6.6.1 (our patched build) of ordered supercells with the undoped lattice, on r²SCAN's structures (with rVV10 in a layered host), with no spin–orbit coupling. Our own script unfolds their bands onto the host's. None of these functionals has the carriers' dynamical screening, which narrows a real doped crystal's gap, and only the hybrid has part of their exchange. The gap's narrowing by carriers missed our check: for Si in β-Ga₂O₃ and Zn in GaAs, HSE06 gave only about 12% of that inferred from measurements, and the meta-GGAs about 5%. For 11 isovalent dopants in tetrahedral hosts and In₂O₃, HSE06's change of gap, with the lattice free, always had the measured sign, and a median error of 0.02 eV, or 18% (15 to 34% in the meta-GGAs). It missed our check on the differences between one host's dopants. The array's shape matters. For 147 dopants in two shapes of cell, scaled to one concentration, r²SCAN's change of gap differed by a median of 0.012 eV (28% of it), and for one in ten by over 0.04 eV, or more than its own size. The edges are the host's own, at Γ and at R, and each is the mean of any states that the dopant splits, at one k-point of the cell. Its own states, a split-off one or another valley may lie further into the gap."], "members": [{"member": "3.12% of the Al sites (3.4×10²⁰ cm⁻³)", "r²SCAN": -0.077, "TASK": -0.085, "LAK": -0.09}, {"member": "6.25% of the Al sites (6.8×10²⁰ cm⁻³)", "HSE06": -0.108, "r²SCAN": -0.081, "TASK": -0.09, "LAK": -0.098}, {"member": "12.5% of the Al sites (1.4×10²¹ cm⁻³)", "note": "In HSE06, r²SCAN, TASK and LAK it mixes so much with the band that its mass is rough.", "HSE06": -0.136, "r²SCAN": -0.121, "TASK": -0.134, "LAK": -0.147}], "agreement": {"margin": 0.01, "all methods": {"on_each_member's_sign": {"agree": 3, "disagree": 0}, "on_each_pair's_order": {"agree": 2, "disagree": 0, "too_close_to_tell": 1}}, "TASK against r²SCAN": {"on_each_member's_sign": {"agree": 3, "disagree": 0}, "on_each_pair's_order": {"agree": 2, "disagree": 0, "too_close_to_tell": 1}, "mean_difference": -0.01, "mean_absolute_difference_as_percent_of_the_mean_size": 10.8, "mean_absolute_difference_in_changes_between_members_as_percent_of_their_mean_size": 11.4}, "LAK against r²SCAN": {"on_each_member's_sign": {"agree": 3, "disagree": 0}, "on_each_pair's_order": {"agree": 2, "disagree": 0, "too_close_to_tell": 1}, "mean_difference": -0.0187, "mean_absolute_difference_as_percent_of_the_mean_size": 20.1, "mean_absolute_difference_in_changes_between_members_as_percent_of_their_mean_size": 29.5}, "HSE06 against r²SCAN": {"on_each_member's_sign": {"agree": 2, "disagree": 0}, "on_each_pair's_order": {"agree": 1, "disagree": 0}, "mean_difference": -0.021, "mean_absolute_difference_as_percent_of_the_mean_size": 20.8, "mean_absolute_difference_in_changes_between_members_as_percent_of_their_mean_size": 30.0}}}, {"quantity": "the change in the gap once the lattice is free, in eV", "methods_and_checks": ["Plane-wave PAW calculations in VASP 6.6.1 (our patched build) of ordered supercells with the undoped lattice, on r²SCAN's structures (with rVV10 in a layered host), with no spin–orbit coupling. Our own script unfolds their bands onto the host's. None of these functionals has the carriers' dynamical screening, which narrows a real doped crystal's gap, and only the hybrid has part of their exchange. The gap's narrowing by carriers missed our check: for Si in β-Ga₂O₃ and Zn in GaAs, HSE06 gave only about 12% of that inferred from measurements, and the meta-GGAs about 5%. For 11 isovalent dopants in tetrahedral hosts and In₂O₃, HSE06's change of gap, with the lattice free, always had the measured sign, and a median error of 0.02 eV, or 18% (15 to 34% in the meta-GGAs). It missed our check on the differences between one host's dopants. The array's shape matters. For 147 dopants in two shapes of cell, scaled to one concentration, r²SCAN's change of gap differed by a median of 0.012 eV (28% of it), and for one in ten by over 0.04 eV, or more than its own size. The edges are the host's own, at Γ and at R, and each is the mean of any states that the dopant splits, at one k-point of the cell. Its own states, a split-off one or another valley may lie further into the gap. To that is added the undoped host's change of gap, in r²SCAN, under the strain that would free the doped cell."], "members": [{"member": "3.12% of the Al sites (3.4×10²⁰ cm⁻³)", "r²SCAN": -0.088, "TASK": -0.096, "LAK": -0.101}, {"member": "6.25% of the Al sites (6.8×10²⁰ cm⁻³)", "HSE06": -0.13, "r²SCAN": -0.104, "TASK": -0.113, "LAK": -0.121}, {"member": "12.5% of the Al sites (1.4×10²¹ cm⁻³)", "note": "In HSE06, r²SCAN, TASK and LAK it mixes so much with the band that its mass is rough.", "HSE06": -0.178, "r²SCAN": -0.163, "TASK": -0.176, "LAK": -0.19}], "agreement": {"margin": 0.01, "all methods": {"on_each_member's_sign": {"agree": 3, "disagree": 0}, "on_each_pair's_order": {"agree": 3, "disagree": 0}}, "TASK against r²SCAN": {"on_each_member's_sign": {"agree": 3, "disagree": 0}, "on_each_pair's_order": {"agree": 3, "disagree": 0}, "mean_difference": -0.01, "mean_absolute_difference_as_percent_of_the_mean_size": 8.5, "mean_absolute_difference_in_changes_between_members_as_percent_of_their_mean_size": 6.7}, "LAK against r²SCAN": {"on_each_member's_sign": {"agree": 3, "disagree": 0}, "on_each_pair's_order": {"agree": 3, "disagree": 0}, "mean_difference": -0.019, "mean_absolute_difference_as_percent_of_the_mean_size": 16.1, "mean_absolute_difference_in_changes_between_members_as_percent_of_their_mean_size": 18.7}, "HSE06 against r²SCAN": {"on_each_member's_sign": {"agree": 2, "disagree": 0}, "on_each_pair's_order": {"agree": 1, "disagree": 0}, "mean_difference": -0.0205, "mean_absolute_difference_as_percent_of_the_mean_size": 15.4, "mean_absolute_difference_in_changes_between_members_as_percent_of_their_mean_size": 18.6}}}, {"quantity": "the Fermi level's depth into the valence band, in eV", "methods_and_checks": ["Plane-wave PAW calculations in VASP 6.6.1 (our patched build) of ordered supercells with the undoped lattice, on r²SCAN's structures (with rVV10 in a layered host), with no spin–orbit coupling. Our own script unfolds their bands onto the host's. The rise of the absorption edge, or of the Fermi level over the valence edge, missed our check: for 10 donors in oxides and GaN, HSE06's was always above the measured one, by a median of 0.24 eV, or 82%, and the meta-GGAs' by 0.23 to 0.29 eV. It had the right order in 39 of the 41 pairs of one lab's samples that differ by over 0.05 eV. Between two shapes of cell, for 120 donors and acceptors in r²SCAN, the dopant's effect on the Fermi level differed by a median of 0.006 eV (2% of its depth), and for one in ten by over 0.04 eV (9%). Its effect on the mass differed by under 4% of the mass for nine in ten."], "members": [{"member": "3.12% of the Al sites (3.4×10²⁰ cm⁻³)", "r²SCAN": 0.111, "TASK": 0.112, "LAK": 0.106}, {"member": "6.25% of the Al sites (6.8×10²⁰ cm⁻³)", "HSE06": 0.177, "r²SCAN": 0.164, "TASK": 0.167, "LAK": 0.159}, {"member": "12.5% of the Al sites (1.4×10²¹ cm⁻³)", "note": "In HSE06, r²SCAN, TASK and LAK it mixes so much with the band that its mass is rough.", "HSE06": 0.245, "r²SCAN": 0.236, "TASK": 0.238, "LAK": 0.23}], "agreement": {"margin": 0.03, "all methods": {"on_each_member's_sign": {"agree": 3, "disagree": 0}, "on_each_pair's_order": {"agree": 3, "disagree": 0}}, "TASK against r²SCAN": {"on_each_member's_sign": {"agree": 3, "disagree": 0}, "on_each_pair's_order": {"agree": 3, "disagree": 0}, "mean_difference": 0.002, "mean_absolute_difference_as_percent_of_the_mean_size": 1.2, "mean_absolute_difference_in_changes_between_members_as_percent_of_their_mean_size": 1.6}, "LAK against r²SCAN": {"on_each_member's_sign": {"agree": 3, "disagree": 0}, "on_each_pair's_order": {"agree": 3, "disagree": 0}, "mean_difference": -0.00533, "mean_absolute_difference_as_percent_of_the_mean_size": 3.1, "mean_absolute_difference_in_changes_between_members_as_percent_of_their_mean_size": 0.8}, "HSE06 against r²SCAN": {"on_each_member's_sign": {"agree": 2, "disagree": 0}, "on_each_pair's_order": {"agree": 1, "disagree": 0}, "mean_difference": 0.011, "mean_absolute_difference_as_percent_of_the_mean_size": 5.5, "mean_absolute_difference_in_changes_between_members_as_percent_of_their_mean_size": 5.6}}}, {"quantity": "the holes' optical mass, in free electron masses", "methods_and_checks": ["Plane-wave PAW calculations in VASP 6.6.1 (our patched build) of ordered supercells with the undoped lattice, on r²SCAN's structures (with rVV10 in a layered host), with no spin–orbit coupling. Our own script unfolds their bands onto the host's. The masses missed our check against measured plasma energies: for 10 pairs of host and dopant, HSE06's median error was 32%, and the meta-GGAs' 19 to 34%. In HSE06, Mo in In₂O₃ got no mass, and counts as a miss. P in Ge was within 1%, Sn in In₂O₃ about 10% too light, C in GaAs 45% too heavy, and Nb in SrTiO₃ 65% too light. Two labs' masses for Al in ZnO themselves differ by a factor of 1.8. Between two shapes of cell, for 120 donors and acceptors in r²SCAN, the dopant's effect on the Fermi level differed by a median of 0.006 eV (2% of its depth), and for one in ten by over 0.04 eV (9%). Its effect on the mass differed by under 4% of the mass for nine in ten."], "members": [{"member": "3.12% of the Al sites (3.4×10²⁰ cm⁻³)", "r²SCAN": 0.516, "TASK": 0.523, "LAK": 0.553}, {"member": "6.25% of the Al sites (6.8×10²⁰ cm⁻³)", "HSE06": 0.484, "r²SCAN": 0.505, "TASK": 0.505, "LAK": 0.528}, {"member": "12.5% of the Al sites (1.4×10²¹ cm⁻³)", "note": "In HSE06, r²SCAN, TASK and LAK it mixes so much with the band that its mass is rough.", "HSE06": 0.505, "r²SCAN": 0.53, "TASK": 0.524, "LAK": 0.549}], "agreement": {"margin": 0.04, "all methods": {"on_each_member's_sign": {"agree": 3, "disagree": 0}, "on_each_pair's_order": {"agree": 0, "disagree": 0, "too_close_to_tell": 3}}, "TASK against r²SCAN": {"on_each_member's_sign": {"agree": 3, "disagree": 0}, "on_each_pair's_order": {"agree": 0, "disagree": 0, "too_close_to_tell": 3}, "mean_difference": 0.000333, "mean_absolute_difference_as_percent_of_the_mean_size": 0.8, "mean_absolute_difference_in_changes_between_members_as_percent_of_their_mean_size": null}, "LAK against r²SCAN": {"on_each_member's_sign": {"agree": 3, "disagree": 0}, "on_each_pair's_order": {"agree": 0, "disagree": 0, "too_close_to_tell": 3}, "mean_difference": 0.0263, "mean_absolute_difference_as_percent_of_the_mean_size": 5.1, "mean_absolute_difference_in_changes_between_members_as_percent_of_their_mean_size": null}, "HSE06 against r²SCAN": {"on_each_member's_sign": {"agree": 2, "disagree": 0}, "on_each_pair's_order": {"agree": 0, "disagree": 0, "too_close_to_tell": 1}, "mean_difference": -0.023, "mean_absolute_difference_as_percent_of_the_mean_size": 4.4, "mean_absolute_difference_in_changes_between_members_as_percent_of_their_mean_size": null}}}, {"quantity": "the holes' optical mass over that of the undoped host's rigid bands with as many, less one, in %", "methods_and_checks": ["Plane-wave PAW calculations in VASP 6.6.1 (our patched build) of ordered supercells with the undoped lattice, on r²SCAN's structures (with rVV10 in a layered host), with no spin–orbit coupling. Our own script unfolds their bands onto the host's. Between two shapes of cell, for 120 donors and acceptors in r²SCAN, the dopant's effect on the Fermi level differed by a median of 0.006 eV (2% of its depth), and for one in ten by over 0.04 eV (9%). Its effect on the mass differed by under 4% of the mass for nine in ten."], "members": [{"member": "3.12% of the Al sites (3.4×10²⁰ cm⁻³)", "r²SCAN": 12.0, "TASK": 14.0, "LAK": 16.0}, {"member": "6.25% of the Al sites (6.8×10²⁰ cm⁻³)", "HSE06": 4.0, "r²SCAN": 5.0, "TASK": 7.0, "LAK": 7.0}, {"member": "12.5% of the Al sites (1.4×10²¹ cm⁻³)", "note": "In HSE06, r²SCAN, TASK and LAK it mixes so much with the band that its mass is rough.", "HSE06": 3.0, "r²SCAN": 5.0, "TASK": 5.0, "LAK": 5.0}], "agreement": {"margin": 8.0, "all methods": {"on_each_member's_sign": {"agree": 1, "disagree": 0, "too_close_to_tell": 2}, "on_each_pair's_order": {"agree": 0, "disagree": 0, "too_close_to_tell": 3}}, "TASK against r²SCAN": {"on_each_member's_sign": {"agree": 1, "disagree": 0, "too_close_to_tell": 2}, "on_each_pair's_order": {"agree": 0, "disagree": 0, "too_close_to_tell": 3}, "mean_difference": 1.33, "mean_absolute_difference_as_percent_of_the_mean_size": null, "mean_absolute_difference_in_changes_between_members_as_percent_of_their_mean_size": null}, "LAK against r²SCAN": {"on_each_member's_sign": {"agree": 1, "disagree": 0, "too_close_to_tell": 2}, "on_each_pair's_order": {"agree": 0, "disagree": 0, "too_close_to_tell": 3}, "mean_difference": 2.0, "mean_absolute_difference_as_percent_of_the_mean_size": null, "mean_absolute_difference_in_changes_between_members_as_percent_of_their_mean_size": null}, "HSE06 against r²SCAN": {"on_each_member's_sign": {"agree": 0, "disagree": 0, "too_close_to_tell": 2}, "on_each_pair's_order": {"agree": 0, "disagree": 0, "too_close_to_tell": 1}, "mean_difference": -1.5, "mean_absolute_difference_as_percent_of_the_mean_size": null, "mean_absolute_difference_in_changes_between_members_as_percent_of_their_mean_size": null}}}, {"quantity": "the lattice's mean linear strain over the dopants' density, in Å³", "methods_and_checks": ["r²SCAN in VASP 6.6.1 (our patched build): the stress of an ordered supercell, relaxed at the undoped lattice, over the host's stiffness. Against measured lattices, for 17 dopants in Si, Ge, diamond, GaAs, GaSb and two oxides, the median error in the strain over the dopants' density was 0.25 Å³, or 9%, with every sign right, which passed our check. In those oxides, Nb's in SrTiO₃ was 1% too large, and Sn's in In₂O₃ 37% too small. It has no layered host."], "members": [{"member": "3.12% of the Al sites (3.4×10²⁰ cm⁻³)", "r²SCAN": 3.1}, {"member": "6.25% of the Al sites (6.8×10²⁰ cm⁻³)", "r²SCAN": 3.06}, {"member": "12.5% of the Al sites (1.4×10²¹ cm⁻³)", "note": "In HSE06, r²SCAN, TASK and LAK it mixes so much with the band that its mass is rough.", "r²SCAN": 2.99}]}]}